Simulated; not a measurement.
{"formula": "PuBr4", "space_group": "C2/m", "property": "relaxed structure and formation energy", "method": {"name": "r²SCAN+rVV10", "program": "dft", "known_error": "On compounds of Pa to Cm in our tests, with or without rVV10, it missed over 50 measured formation enthalpies by 0.07 to 0.08 eV per atom and 147 volumes by 2.2% on average."}, "notes": ["A learned potential took the relaxation's first steps, and DFT finished it. No distortion of lower symmetry was looked for, except any that an order of spins or orbitals brings, so the crystal may be unstable against one.", "The values with spin–orbit coupling rest on a further run, with no atom moved and the spins started along c. All the others leave it out. With Pa to Cm we haven't tested the coupling's effect on the formation energy against measurement, and it can differ much between functionals and between programs.", "The hull is built from a list of measured and predicted phases of these elements, in the same method. Most of those were relaxed by a learned potential and then loosely by DFT, which in a few left the potential's cell as it was.", "In our tests the cohesive energies of Th to Cm missed by up to 1 eV per atom.", "The density takes Pu's mass number as 244.", "A label such as Br1 counts that element's sites, in the structure's order.", "A partly filled 5f shell has several states in r²SCAN, and a calculation can end in one that is up to 0.1 eV per atom above the lowest, with another gap and another ranking of the magnetic orders.", "The moments on plutonium are the spins alone, without the orbital moment, which opposes the spin and is usually as large or larger. The real moments on plutonium, and their order, may be quite different, or they may vanish.", "Plutonium has no stable isotope, so this crystal is radioactive.", "With spin–orbit coupling a gap in r²SCAN+rVV10 is usually too narrow, so it needn't be nearer the real one than the gap without.", "r²SCAN+rVV10 can choose the wrong magnetic order, or give one to a crystal that really has none."], "caution": "Some of these results are doubtful; see the notes after them.", "values": {"formation_energy_eV_per_atom": -1.555, "energy_above_hull_meV_per_atom": 28, "cohesive_energy_eV_per_atom": 3.48, "band_gap_eV": 0.61, "gap_is_direct": true, "least_direct_gap_eV": 0.61, "density_g_per_cm3": 5.68, "volume_Å3_per_atom": 32.99, "magnetic_order": "ferromagnetic", "kind_of_order_is_decided_in_this_method": false, "net_moment_μB_per_formula_unit": 4.0, "formation_energy_with_spin_orbit_eV_per_atom": -1.568, "band_gap_with_spin_orbit_eV": 0.5, "dimensions_of_bonding": 2, "is_polar": false, "nearest_neighbours_Å": {"Pu–Br": 2.64}, "neighbours": {"Pu": "7 Br at 2.64 to 3.05 Å", "Br1": "2 Pu at 2.80 and 3.05 Å (105° apart)", "Br2": "1 Pu at 2.64 Å", "Br3": "2 Pu at 2.83 and 2.90 Å (105° apart)"}, "lowest_mixture_of_other_formulas": [{"formula": "PuBr3", "space_group": "C2/m", "share_of_atoms": 0.8, "formation_energy_eV_per_atom": -1.936, "structure_is_from": "the Materials Project"}, {"formula": "Br2", "share_of_atoms": 0.2}], "energy_above_that_mixture_meV_per_atom": -6}, "structure": {"cell": {"a": 11.152, "b": 8.826, "c": 6.796, "beta": 99.53}, "sites": [["Pu", "4i", 0.2027, 0, 0.4556], ["Br", "4i", 0.0602, 0, 0.7585], ["Br", "4i", 0.341, 0, 0.1748], ["Br", "8j", 0.135, 0.3009, 0.3068]], "relaxed_in": "r²SCAN+rVV10", "before_relaxation": {"source": "a calculated one, made by putting other elements into a structure from the Materials Project or the Crystallography Open Database and relaxing it with the learned potential PET-OMat", "space_group": "C2/m", "cell": {"a": 11.318, "b": 8.867, "c": 7.491, "beta": 93.8}, "sites": [["Pu", "4i", 0.1953, 0, 0.4487], ["Br", "4i", 0.0495, 0, 0.7369], ["Br", "4i", 0.3226, 0, 0.1644], ["Br", "8j", 0.1397, 0.3084, 0.3479]]}}, "notes_on_the_results": {"notes": ["Through its 7 Br, Pu shares edges with 3 Pu.", "The strongest bonds, judged by their lengths, form layers, and the shortest contact between those is Br–Br at 3.75 Å.", "The formation energy is relative to distorted δ-Pu (not its usual form, antiferromagnetic in r²SCAN+rVV10, unlike the real metal) and solid Br₂.", "The crystal lies 28 meV per atom above another structure of this formula, one built by analogy with a form of ThBr₄, in space group C2/c. That structure has a formation energy of −1.583 eV per atom and 29.4 Å³ per atom, and is listed with 10 atoms in its primitive cell. On its own mesh of k-points, that structure's gap is 0.3 eV in r²SCAN+rVV10 (a full calculation may find another magnetic order, and a gap that differs by about 1 eV).", "The magnetic order is undecided, since the lowest states are too close to rank with confidence.", "The gap depends on the order: in r²SCAN+rVV10 and on the same k-points, another state, with opposed spins and no net moment, has a gap that is 0.22 eV wider.", "The band gap is direct, at Γ. Both edges of the gap belong to the majority spin. r²SCAN puts the filled 5f levels of plutonium too high and the empty ones too low, so the real gap may be much wider than r²SCAN's, as it was by 1.5 to 2 eV in our tests of three dioxides.", "Spin–orbit coupling changes the gap by at most a third, and on average narrows the direct gaps by under a third of the least one, so the bands are taken not to be inverted by it."]}, "run_times": {"relaxation_and_ground_state": ["r²SCAN+rVV10 single point, 6 runs (10 atoms, spin-polarised): from 70 s (48 k-points, light settings) to 96 s (50 k-points, light settings) on 4 vCPUs (Intel Xeon), summing to 8.8 min.", "r²SCAN+rVV10 single point, 20 runs (spin-polarised): from 18 s (10 atoms, 4×4×4 k-mesh, light settings) to 1.9 min (40 atoms, 16 k-points, light settings) on 16 vCPUs, summing to 14 min.", "r²SCAN+rVV10 relaxation, 6 runs (spin-polarised): from 51 s (10 atoms, 64 k-points, 2 steps) to 34 min (40 atoms, 36 k-points, 3 steps) on 16 vCPUs (Intel Xeon), summing to 48 min.", "r²SCAN+rVV10 single point with band energies, 3 runs (10 atoms, spin-polarised): from 48 s (48 k-points, bands at 18 k-points) to 86 s (144 k-points, bands at 115 k-points) on 16 vCPUs (Intel Xeon), summing to 3.3 min.", "r²SCAN+rVV10+SOC single point with band energies, 2 runs (10 atoms, 48 k-points): 4.5 min (bands at 18 k-points) and 6.6 min (with a search for the band edges over many further k-points) on 16 vCPUs (Intel Xeon).", "Together these used 21 vCPU-hours."]}}